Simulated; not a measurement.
{"formula": "CdCr2S4", "space_group": "Fd-3m", "property": "the electronic and static permittivities, Born charges and optical vibrations at Γ", "method": {"name": "the dielectric response, starting from the crystal as relaxed in B3LYP", "program": "our DFT code", "run_in": "B3LYP", "as_run": ["Our DFT code calculated the response to a field and the vibrations at Γ by perturbation theory in B3LYP, for the relaxed crystal, in its magnetic order. The force constants come from a coarser k-mesh than usual, on which soft polar vibrations come out too soft."], "by_quantity": ["birefringence: B3LYP, of the electrons alone, at long wavelengths; in size", "refractive index: B3LYP, of the electrons alone, at long wavelengths"], "in_general": "Perturbation theory gives the electronic permittivity and, except in most magnets, the Born charges. Where it can't take the ground state's functional, another stands in. Harmonic vibrations give the ions' part. Against measurements, r²SCAN's electronic permittivity was typically 5% off (HSE06's 2%), at worst 31% high or 66% low, and the top frequency 3%. Across 120 crystals, r²SCAN's static permittivity was typically 4% off below 20, and 21% above. Our DFT code gives the electrons' response and force constants. A repeat uses VASP. Our own scripts take slopes where runs give only forces or Berry phases, impose symmetry and sum rules, find the modes, and apply Gonze and Lee's formulas."}, "notes": ["Our DFT code calculated the response to a field and the vibrations at Γ by perturbation theory in B3LYP, for the relaxed crystal, in its magnetic order. The force constants come from a coarser k-mesh than usual, on which soft polar vibrations come out too soft."], "values": {"electronic_permittivity": 7.44, "static_permittivity": 10.8, "refractive_index": 2.727, "birefringence": 0, "lowest_optical_vibration_at_Γ_in_cm⁻¹": 96, "highest_vibration_at_Γ_without_the_longitudinal_shift_in_cm⁻¹": 377, "highest_vibration_at_Γ_with_the_longitudinal_shift_in_cm⁻¹": 377}, "structure": {"origin_choice": 2, "cell": {"a": 10.427}, "sites": [["Cd", "8a", 0.125, 0.125, 0.125], ["Cr", "16d", 0.5, 0.5, 0.5], ["S", "32e", 0.2654, 0.2654, 0.2654]], "relaxed_in": "B3LYP", "starting_structure": "a measured one from the Crystallography Open Database"}, "notes_on_the_results": {"notes": ["Electronic permittivity ε∞, with the ions held: 7.44. Well below the gap and above the vibrations, the mean gives a refractive index of 2.727.", "Born charges in e, as means over directions: Cd +2.41, Cr +2.44 (principal values +1.62, +1.62 and +4.07), S −1.82.", "Static permittivity, with the ions free and the cell held: 10.8. Of the 3.38 that the ions add to the mean, 1.96 comes from the vibration at 298 cm⁻¹ (kinetic energy 51% S and 49% Cr), 0.65 from that at 103 cm⁻¹ (55% Cd, 24% Cr and 22% S) and 0.48 from that at 355 cm⁻¹ (63% S and 36% Cr). The polar vibrations' mean frequency, weighted by what each adds and taken over inverse squares, is 191 cm⁻¹.", "Optical vibrations at Γ, without the longitudinal shift, in cm⁻¹: 96 (×3), 103* (×3), 134 (×3), 206 (×2), 224 (×3), 240* (×3), 245 (×2), 267 (×3), 278 (×2), 280 (×3), 298, 298* (×3), 327 (×3), 355* (×3), 364, 377. Those marked * are infrared-active. The lowest one's kinetic energy is 93% Cd, and the highest one's 100% S. With the field that a long polar wave brings, the highest frequency in any direction is 377 cm⁻¹."]}, "run_times": {"this_calculation": ["Our DFT code, B3LYP DFPT Γ-point phonons with their ground state (14 atoms, 16 k-points, spin-polarised): 5.5 min on 32 vCPUs (Intel Xeon).", "Our DFT code, B3LYP single point (14 atoms, 16 k-points, spin-polarised): 43 s on 16 vCPUs (AMD EPYC).", "Our DFT code, B3LYP DFPT permittivity and Born charges with their ground state, 2 runs (14 atoms, spin-polarised): 4.7 min (16 k-points) and 6.3 min (4×4×4 k-mesh) on 32 vCPUs (AMD EPYC).", "Together these used 9.0 vCPU-hours."]}}